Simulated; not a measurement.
{"formula": "ZrAuZn11", "space_group": "C2/m", "property": "orbital make-up of the electronic states", "method": {"name": "r²SCAN, with Löwdin's projections of the states", "program": "our DFT code", "known_error": "In our tests on 61 crystals, our DFT code and VASP agreed within 0.05 eV on a centre and 1 point on a share nine times in ten, but another choice of orbitals often changes a share by 10 to 60% of itself, and typically moves a centre by 0.1 eV, or by 0.3 for an early metal's d and 0.7 for a metal's p."}, "notes": ["Our DFT code projects the states on free atoms' orbitals, made orthogonal by Löwdin's method, and our own script averages over energy, so counts and shares are approximate.", "A shell's centre is the mean energy of the middle 80% of its filled states, over all its element's atoms, and its marks are the means around their 10% and 90% points. Its count includes its share of the bonds, so a formally empty shell has one too.", "In our tests against measurement (in arXiv:1505.05245 and arXiv:2007.11150), r²SCAN put the d states of Zn and Cd 1.6 to 3.2 eV too high.", "Energies are from the Fermi level, and states are counted down to −12 eV, or −17 for Zr 4d and Zn 3d. A shell may have gaps between its marks, so its centre is a mean and needn't be a level. Weight in a distant band can pull a mark far out, and the centre too.", "Densities of states are of both spins, and are converged to about 5%, except beside narrow peaks and in dips. Those at the Fermi level are averaged over about 0.1 eV, so beside a steep edge they take in its tail.", "These states are calculated without spin–orbit coupling, which would split Au 5d."], "caution": "Some of these results are doubtful; see the notes after them.", "values": {"filled_shells": {"Zr 4d": {"electrons_per_atom": 3.8, "centre_eV": -1.83, "lower_mark_eV": -6.1, "upper_mark_eV": -0.4}, "Au 5d": {"electrons_per_atom": 9.7, "centre_eV": -5.72, "lower_mark_eV": -8.0, "upper_mark_eV": -4.1}, "Zn 3d": {"electrons_per_atom": 10.0, "centre_eV": -7.86, "lower_mark_eV": -8.6, "upper_mark_eV": -7.2}}, "states_at_the_fermi_level_per_eV_per_atom": 0.21, "mean_states_per_eV_per_atom_in_ranges_from_the_fermi_level": {"−1.5 to 0 eV": 0.33, "−0.3 to 0 eV": 0.2, "0 to 0.3 eV": 0.24, "0 to 1.5 eV": 0.24}, "shares_at_the_fermi_level_percent": {"Zr 4d": 34, "Zn 3d": 2, "Au 5d": 2, "the rest": 62}, "states_at_the_fermi_level_per_eV_per_atom_of_its_element": {"Zr 4d": 0.92, "Au 5d": 0.043, "Zn 3d": 0.005}}, "structure": {"cell": {"a": 5.17, "b": 12.232, "c": 6.672, "beta": 112.65}, "sites": [["Zr", "2a", 0, 0, 0], ["Au", "2c", 0, 0, 0.5], ["Zn", "2d", 0, 0.5, 0.5], ["Zn", "4e", 0.25, 0.25, 0], ["Zn", "8j", 0.0946, 0.3931, 0.2082], ["Zn", "8j", 0.1806, 0.1777, 0.3489]], "relaxed_in": "r²SCAN", "starting_structure": "a calculated one from the Alexandria database"}, "ground_state": {"method": "r²SCAN", "program": "our DFT code", "energy_above_hull_meV_per_atom": 19, "magnetic_order": "none"}, "notes_on_the_results": {"notes": ["Within 1.5 eV of the Fermi level the density of states, per eV and atom and averaged over about 0.1 eV, is highest (0.40) at −1.25 eV. Within 1.5 eV of the Fermi level it is lowest (0.15) at +1.00 eV.", "The rest of the states lies in shells that aren't named, such as most elements' outer s, or in no orbital, as between the atoms. At the Fermi level it is so large that the named shells are a poor description. Most metals' empty p shells aren't projected on, so their neighbours' counts and shares take in part of that weight."]}, "run_times": {"this_property": ["Our DFT code, r²SCAN single point with density of states (13 atoms, 384 k-points, 2,475-point k-mesh for the density of states): 52 s on 16 vCPUs (AMD EPYC)."]}}